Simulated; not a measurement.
{"formula": "ZrSnS3", "space_group": "Pnma", "property": "Raman spectrum", "method": {"name": "harmonic modes at Γ, from force constants by displacements in r²SCAN+rVV10, and Born charges and Raman tensors by perturbation theory in r²SCAN, with Placzek's formula for a powder's areas at 532 nm and 300 K, off resonance", "program": "The DFT code, with our own scripts for the modes, their symmetries and their areas", "known_error": "In our tests on 40 insulators, half of 110 measured Raman lines were met within 1.4%, and nine in ten within 7%; the line of largest area was the one that is measured strongest in 8 of 10 crystals (whose spectra we took from memory), and no efficiency was set against a measured one."}, "notes": ["Strongest means of largest area. Widths aren't calculated, and a narrow line may stand taller.", "Only a few kinds of bond are examined in naming a mode's motion, so it may also stretch others.", "The values leave out spin–orbit coupling.", "The remaining notes are on the crystal's structure and ground state.", "The gap in r²SCAN+rVV10 is typically 20 to 30% too narrow, by our tests."], "caution": "Some of these results are doubtful; see the notes after them.", "values": {"lines_allowed_by_symmetry": 30, "strongest_line_cm-1": 330, "strongest_line_percent_of_area": 22, "strongest_line_efficiency_1e-9_per_cm_per_sr": 5500, "total_efficiency_1e-9_per_cm_per_sr": 25000, "lines": [{"frequency_cm-1": 43, "symmetry": "Ag", "area_percent_of_strongest": null, "kinetic_energy_and_motion": "Sn 86%"}, {"frequency_cm-1": 51, "symmetry": "B2g", "area_percent_of_strongest": 64, "kinetic_energy_and_motion": "Sn 81%, S 17%"}, {"frequency_cm-1": 51, "symmetry": "B1g", "area_percent_of_strongest": 8, "kinetic_energy_and_motion": "Sn 76%, S 15%"}, {"frequency_cm-1": 55, "symmetry": "B3g", "area_percent_of_strongest": "<1", "kinetic_energy_and_motion": "Sn 78%"}, {"frequency_cm-1": 64, "symmetry": "Ag", "area_percent_of_strongest": 41, "kinetic_energy_and_motion": "Sn 59%, Zr 25%, S 16%"}, {"frequency_cm-1": 67, "symmetry": "B2g", "area_percent_of_strongest": 5, "kinetic_energy_and_motion": "Zr 63%, S 28%"}, {"frequency_cm-1": 77, "symmetry": "Ag", "area_percent_of_strongest": 9, "kinetic_energy_and_motion": "Zr 55%, S 24%, Sn 21%"}, {"frequency_cm-1": 83, "symmetry": "B1g", "area_percent_of_strongest": 30, "kinetic_energy_and_motion": "Zr 78%"}, {"frequency_cm-1": 84, "symmetry": "B3g", "area_percent_of_strongest": 2, "kinetic_energy_and_motion": "Zr 80%"}, {"frequency_cm-1": 86, "symmetry": "B2g", "area_percent_of_strongest": 30, "kinetic_energy_and_motion": "Sn 76%"}, {"frequency_cm-1": 160, "symmetry": "Ag", "area_percent_of_strongest": 40, "kinetic_energy_and_motion": "Zr 47%, S 43%"}, {"frequency_cm-1": 162, "symmetry": "B2g", "area_percent_of_strongest": 11, "kinetic_energy_and_motion": "Zr 57%, S 37%"}, {"frequency_cm-1": 195, "symmetry": "B3g", "area_percent_of_strongest": 7, "kinetic_energy_and_motion": "S 88%; stretches Zr–S"}, {"frequency_cm-1": 195, "symmetry": "B1g", "area_percent_of_strongest": 2, "kinetic_energy_and_motion": "S 86%; stretches Zr–S"}, {"frequency_cm-1": 202, "symmetry": "Ag", "area_percent_of_strongest": 9, "kinetic_energy_and_motion": "S 85%; stretches Sn–S"}, {"frequency_cm-1": 212, "symmetry": "B2g", "area_percent_of_strongest": 16, "kinetic_energy_and_motion": "S 87%; stretches Sn–S"}, {"frequency_cm-1": 224, "symmetry": "B1g", "area_percent_of_strongest": "<1", "kinetic_energy_and_motion": "S 91%; stretches Sn–S"}, {"frequency_cm-1": 227, "symmetry": "B3g", "area_percent_of_strongest": 8, "kinetic_energy_and_motion": "S 90%; stretches Sn–S"}, {"frequency_cm-1": 250, "symmetry": "B1g", "area_percent_of_strongest": 2, "kinetic_energy_and_motion": "S 99%; stretches Zr–S"}, {"frequency_cm-1": 250, "symmetry": "B3g", "area_percent_of_strongest": "<1", "kinetic_energy_and_motion": "S 99%; stretches Zr–S"}, {"frequency_cm-1": 256, "symmetry": "Ag", "area_percent_of_strongest": 3, "kinetic_energy_and_motion": "S 89%; stretches Sn–S"}, {"frequency_cm-1": 261, "symmetry": "B2g", "area_percent_of_strongest": 5, "kinetic_energy_and_motion": "S 83%, Zr 17%; stretches Zr–S"}, {"frequency_cm-1": 264, "symmetry": "B2g", "area_percent_of_strongest": 6, "kinetic_energy_and_motion": "S 84%; stretches Sn–S"}, {"frequency_cm-1": 265, "symmetry": "Ag", "area_percent_of_strongest": 18, "kinetic_energy_and_motion": "S 81%; stretches Zr–S"}, {"frequency_cm-1": 289, "symmetry": "Ag", "area_percent_of_strongest": 4, "kinetic_energy_and_motion": "S 80%, Zr 17%; stretches Zr–S"}, {"frequency_cm-1": 304, "symmetry": "B2g", "area_percent_of_strongest": "<1", "kinetic_energy_and_motion": "S 84%; stretches Zr–S"}, {"frequency_cm-1": 311, "symmetry": "Ag", "area_percent_of_strongest": 9, "kinetic_energy_and_motion": "S 76%, Zr 21%; stretches Zr–S"}, {"frequency_cm-1": 315, "symmetry": "B2g", "area_percent_of_strongest": 18, "kinetic_energy_and_motion": "S 92%; stretches Zr–S and Sn–S"}, {"frequency_cm-1": 330, "symmetry": "Ag", "area_percent_of_strongest": 100, "kinetic_energy_and_motion": "S 93%; stretches Zr–S"}, {"frequency_cm-1": 337, "symmetry": "B2g", "area_percent_of_strongest": "<1", "kinetic_energy_and_motion": "S 75%, Zr 25%; stretches Zr–S"}], "optical_modes_by_where_symmetry_allows_them": {"Raman": "10Ag + 5B1g + 10B2g + 5B3g", "infrared": "9B1u + 4B2u + 9B3u", "neither Raman nor infrared": "5Au"}, "mean_electronic_permittivity": 8.49}, "structure": {"cell": {"a": 9.303, "b": 3.728, "c": 13.83}, "sites": [["Zr", "4c", 0.1622, 0.25, 0.0484], ["Sn", "4c", 0.0445, 0.25, 0.6715], ["S", "4c", 0.0113, 0.25, 0.8921], ["S", "4c", 0.1702, 0.25, 0.4928], ["S", "4c", 0.2719, 0.25, 0.2167]], "relaxed_in": "r²SCAN+rVV10", "starting_structure": "a measured one from the Crystallography Open Database"}, "ground_state": {"method": "r²SCAN+rVV10", "program": "dft", "energy_above_hull_meV_per_atom": 0, "magnetic_order": "none"}, "notes_on_the_results": {"notes": ["Its lines under 50 cm⁻¹ aren't counted among the strongest, in the shares or in the efficiencies. They lie close to the laser's own line, and their areas go nearly as the inverse square of an unsure frequency. As calculated, and in percent of the strongest line above 50 cm⁻¹, the area is 113 at 43 cm⁻¹.", "In the vibration at 330 cm⁻¹, with the largest move of an atom taken as 0.1 Å, the first-order changes of length include +0.01 to +0.08 Å for Zr–S (2.54 to 2.60 Å long, and changing most at 2.55) and −0.06 to +0.02 Å for Sn–S (2.60 to 3.07 Å long, and changing most at 3.07).", "For the three strongest lines above 50 cm⁻¹, the sites with at least 15% of the kinetic energy are: S2 (52%), S3 (21%) and S1 (19%) in the Ag line at 330 cm⁻¹; Sn (81%) in the B2g line at 51 cm⁻¹; Sn (59%) and Zr (25%) in the Ag line at 64 cm⁻¹. An element's sites are numbered in the structure's order.", "With a least direct gap of only 1.13 eV in r²SCAN+rVV10, the Raman strengths are rough, and in our test a gap of 1.2 eV gave ZnO the wrong strongest line. They grow fast as a gap narrows, so any error in the gap shows in them, and a laser of 2.33 eV that is near the real gap, or above it, gives other strengths, by resonance.", "A separate calculation of its harmonic spectrum, by frozen waves, found no imaginary mode at its own wavevectors."]}, "run_times": {"this_property": ["r²SCAN+rVV10 finite-difference Γ-point phonons with their ground state (20 atoms, 60 k-points): 3.5 min on 16 vCPUs (Intel Xeon).", "r²SCAN DFPT permittivity and Born charges with their ground state (20 atoms, 60 k-points, further k-points of its own for the field's response): 95 s on 16 vCPUs (AMD EPYC).", "r²SCAN DFPT Raman tensors and χ⁽²⁾ with their ground state (20 atoms, 36 k-points, 165-point k-mesh for the density and further k-points of its own for the field's response): 4.2 min on 16 vCPUs (AMD EPYC).", "Together these used 2.5 vCPU-hours."]}}